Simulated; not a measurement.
{"formula": "Nd3Pd5Sn5", "space_group": "C2/m", "property": "Bader charges", "method": {"name": "r²SCAN, with Bader's analysis of the density", "program": "our DFT code", "known_error": "In our tests on ten compounds of lanthanides with 4f in the core, our DFT code's charge on the lanthanide was 0.03 to 0.08 e higher than VASP's, and no other element's differed by more."}, "notes": ["Sites are numbered by element in the order of the structure's list, and are given only where an element's atoms differ by 0.05 e or more.", "A Bader charge is not an oxidation state: in a salt it's usually smaller, and in an alloy it also counts how the atoms share the space.", "Our own script averages the atoms' charges, and gives any maximum of the density on a bond between two like atoms of a non-metal or metalloid to those atoms.", "Electrons between the atoms, as in an electride, count as an atom's unless the density has a maximum there.", "The values leave out spin–orbit coupling.", "The remaining notes are on the crystal's structure and ground state.", "Nd is calculated as trivalent, with its 4f electrons held in the core, so their moment and levels are left out. Its PAW file is pslibrary's, regenerated with an added f projector that was set by agreement with VASP.", "The ground state's values with spin–orbit coupling are our DFT code's without it, plus the changes that VASP finds in r²SCAN, since our DFT code can't add it with our PAW files that hold 4f electrons in the core."], "structure": {"cell": {"a": 17.567, "b": 4.564, "c": 14.332, "beta": 99.27}, "sites": [["Nd", "4i", 0.1019, 0, 0.2143], ["Nd", "4i", 0.1356, 0, 0.5854], ["Nd", "4i", 0.1378, 0, 0.8725], ["Pd", "4i", 0.0348, 0, 0.3861], ["Pd", "4i", 0.2368, 0, 0.4288], ["Pd", "4i", 0.2398, 0, 0.0679], ["Pd", "4i", 0.2834, 0, 0.7603], ["Pd", "4i", 0.4913, 0, 0.0969], ["Sn", "2a", 0, 0, 0], ["Sn", "2d", 0, 0.5, 0.5], ["Sn", "4i", 0.2975, 0, 0.2608], ["Sn", "4i", 0.3475, 0, 0.596], ["Sn", "4i", 0.3506, 0, 0.948], ["Sn", "4i", 0.4688, 0, 0.2794]], "relaxed_in": "r²SCAN", "starting_structure": "a calculated one from the Materials Project"}, "values": {"mean_charges_e": {"Nd": 1.54, "Pd": -0.84, "Sn": -0.09}, "charges_of_unlike_sites_e": {"Pd1": -0.85, "Pd2": -0.75, "Pd3": -0.79, "Pd4": -0.91, "Pd5": -0.89, "Sn1": -0.09, "Sn2": -0.24, "Sn3": -0.34, "Sn4": 0.17, "Sn5": 0.08, "Sn6": -0.18}, "mean_basin_volumes_Å3": {"Nd": 20.0, "Pd": 21.2, "Sn": 23.5}}, "ground_state": {"method": "r²SCAN", "program": "our DFT code", "energy_above_hull_meV_per_atom": 11, "magnetic_order_without_4f_moments": "none"}, "run_times": {"this_property": ["Our DFT code, r²SCAN single point with Bader charges (26 atoms, 180 k-points): 76 s on 16 vCPUs (AMD EPYC)."]}}